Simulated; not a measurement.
{"formula": "K3TlCe2Se6", "space_group": "C2/m", "property": "Bader charges", "method": {"name": "r²SCAN+rVV10, with Bader's analysis of the density", "program": "our DFT code", "known_error": "In our tests on over 100 crystals, our DFT code's and VASP's mean charges of an element differed by 0.01 e in the median, and by about 0.3 e at most, in perchlorates, where our DFT code's match a calculation with all the electrons."}, "notes": ["A Bader charge is not an oxidation state: in a salt it's usually smaller, and in an alloy it also counts how the atoms share the space.", "Our own script averages the atoms' charges, and gives any maximum of the density on a bond between two like atoms of a non-metal or metalloid to those atoms.", "The values leave out spin–orbit coupling.", "The remaining notes are on the crystal's structure and ground state.", "r²SCAN leaves the 4f electron of trivalent Ce at the Fermi level, which can make an insulator a metal. A partly filled 4f shell has several states in r²SCAN, and a calculation can end in one that is up to 0.1 eV per atom above the lowest.", "Without spin–orbit coupling, a narrow gap in r²SCAN+rVV10 of a compound of Sb, Te, Hg or Tl can be too wide as well as too narrow."], "caution": "The crystal's structure or ground state is in some doubt; see the notes after the results.", "structure": {"cell": {"a": 7.598, "b": 13.109, "c": 7.842, "beta": 108.8}, "sites": [["K", "2a", 0, 0, 0], ["K", "4g", 0, 0.3467, 0], ["Tl", "2d", 0, 0.5, 0.5], ["Ce", "4h", 0, 0.1682, 0.5], ["Se", "4i", 0.2036, 0, 0.7083], ["Se", "8j", 0.2436, 0.184, 0.2864]], "relaxed_in": "r²SCAN+rVV10", "starting_structure": "a calculated one from the Alexandria database"}, "values": {"mean_charges_e": {"K": 0.8, "Tl": 0.5, "Ce": 1.86, "Se": -1.1}, "mean_basin_volumes_Å3": {"K": 22.0, "Tl": 30.4, "Ce": 20.0, "Se": 38.9}}, "ground_state": {"method": "r²SCAN+rVV10", "program": "our DFT code", "energy_above_hull_meV_per_atom": 23, "magnetic_order": "none"}, "notes_on_the_results": {"notes": ["The remaining notes are on the crystal's structure and ground state.", "Its Ce comes out tetravalent, with no moment, which is doubtful in a compound without N, O, F or Cl: in our tests Ce was trivalent in all 30 such compounds that had a gap and a measured structure, though most of their formulas ask for that. So the real crystal, if it exists, may have moments on Ce, and then a narrower gap or none, whatever the method's usual error."]}, "run_times": {"this_property": ["Our DFT code, r²SCAN+rVV10 single point with Bader charges (12 atoms, 96 k-points): 56 s on 16 vCPUs (Intel Xeon)."]}}